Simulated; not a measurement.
{"property": "segregation of a dopant, solute or vacancy to a planar fault", "host": "Ag", "host_structure": "fcc", "fault": "intrinsic stacking fault on (1 1 1)", "guest": "Ir on a site of Ag", "series": ["Guests on sites of Ag at the intrinsic stacking fault on (1 1 1) in fcc Ag"], "definition": "A segregation energy is that of the cell with the guest at a site, less that with it at the reference, 13.1 Å from the fault's middle. A negative one means that the fault binds the guest.", "method": "r²SCAN in VASP 6.6.1, with plane waves and PAW, in a fixed periodic cell of 132 sites, in which the faults lie 26 Å apart and the guest 10.1 Å from its images. The learned potential PET-MAD, which knows no charge, relaxed 15 starts, with the guest or its neighbours pushed off each site. r²SCAN relaxed every atom, from each ideal site, with no shake to break a start's symmetry. It took the PAW files Ag and Ir_sv_GW, and our own optimiser moved the atoms. Any Bader charges are critic2's, on VASP's grid, and any moments are within the PAW spheres. The plane waves had a cutoff of 400 eV, with Gaussian smearing of 0.2 eV, and energies are taken to zero width. It was relaxed on 4×4×1 k-points, and its energy is on 6×6×2. Each final structure was run with and without spin, on the coarser mesh, and the lower state kept. PBEsol and RPBE repeated the main sites as single points on r²SCAN's structures, at 400 and 400 eV. The structures were scaled by 0.987 for PBEsol and 1.026 for RPBE, which brings the pure host to that functional's own volume. There is no spin–orbit coupling, and no vibration or temperature. Neighbours are listed out to 3.54 Å, or to 1.22 times the nearest one's distance if that is more. The clean fault's and the perfect crystal's values are from smaller cells, with their own meshes and cutoffs.", "known_errors": "No segregation energy has been checked directly. The changes that they imply in an intrinsic fault's energy missed their check against four measured alloys of Cu and Ag, with 5 to 10% of solute: all fell, as measured, but the median error was 75% (8 mJ/m²), and the three of Cu fell too far. Wider or longer cells, or denser k-meshes, moved the energies of ten substitutional solutes in nonmagnetic elemental metals by 0.005 eV (5%) on average, and at most by 0.02. Larger cells weren't tried in compounds. A search with three times the starts and no symmetry changed one of 13 cases drawn at random, none of them an interstitial, by over 0.01 eV. That was Ni in TiN, by 0.06, which can leave its site in several directions. A metal's expansion is an estimate, corrected by the finer mesh's stress and a guessed stiffness, and can differ by 0.05 Å from its relaxed structure's. Any checks and tests that are quoted were made in another program, our DFT code, on like cells. On six nonmagnetic solutes in metals, the two programs' segregation energies differed on average by 0.005 eV (6%) in r²SCAN, and 0.006 (9%) in PBEsol and RPBE.", "segregation_energy_on_the_site_nearest_the_fault's_middle_eV": {"r2SCAN": 0.043, "PBEsol": 0.059, "RPBE": 0.032}, "agreement": "The methods agree on the sign. They span 0.027, or 60% of their mean size.", "lowest_site_near_the_fault": {"height_ang": -5.94, "segregation_energy_eV": {"r2SCAN": 0.0, "PBEsol": 0.0, "RPBE": 0.0}}, "sites": [{"height_ang": -1.19, "segregation_energy_eV": {"r2SCAN": 0.043, "PBEsol": 0.059, "RPBE": 0.032}, "r2SCAN": {"without_the_guest": {"stacking": "hexagonal", "neighbours_ang": "9 Ag at 2.905, 3 Ag at 2.912"}, "neighbours_ang": "3 Ag at 2.864, 6 Ag at 2.869, 3 Ag at 2.875", "move_off_the_site_ang": 0.01, "bader_charge_e": -0.5, "segregation_on_the_coarser_mesh_eV": 0.04}}, {"height_ang": -3.57, "segregation_energy_eV": {"r2SCAN": 0.018, "PBEsol": 0.021, "RPBE": 0.014}, "r2SCAN": {"without_the_guest": {"stacking": "cubic", "neighbours_ang": "12 Ag at 2.905"}, "neighbours_ang": "3 Ag at 2.859, 9 Ag at 2.869", "move_off_the_site_ang": 0.01, "bader_charge_e": -0.5, "segregation_on_the_coarser_mesh_eV": 0.019}}, {"height_ang": -5.94, "segregation_energy_eV": {"r2SCAN": 0.0, "PBEsol": 0.0, "RPBE": 0.0}, "r2SCAN": {"without_the_guest": {"stacking": "cubic", "neighbours_ang": "12 Ag at 2.904"}, "neighbours_ang": "6 Ag at 2.864, 6 Ag at 2.870", "move_off_the_site_ang": 0.0, "bader_charge_e": -0.5, "segregation_on_the_coarser_mesh_eV": 0.001}}, {"height_ang": -10.68, "segregation_energy_eV": {"r2SCAN": 0.0}, "r2SCAN": {"without_the_guest": {"stacking": "cubic", "neighbours_ang": "12 Ag at 2.904"}, "neighbours_ang": "6 Ag at 2.864, 6 Ag at 2.870", "move_off_the_site_ang": 0.0, "bader_charge_e": -0.5, "segregation_on_the_coarser_mesh_eV": 0.0}}, {"height_ang": -13.05, "role": "the reference", "stands_at_eV": 0.0, "r2SCAN": {"without_the_guest": {"stacking": "cubic", "neighbours_ang": "12 Ag at 2.904"}, "neighbours_ang": "6 Ag at 2.864, 6 Ag at 2.870", "move_off_the_site_ang": 0.0, "bader_charge_e": -0.5}}], "change_in_the_fault's_energy_for_each_percent_of_those_sites_mJ_per_m2": {"about": "It's an estimate for dilute guests spread at random, with no segregation. One part sums the energies on the 6 atomic planes of Ag nearest the fault, and is uncertain by about 0.7, from the reference alone. The other is from the clean fault's energies in our DFT code under biaxial strains of ±2%, as each per cent changes the lattice by −0.093%, taken as alike along all axes.", "r2SCAN": 2.4, "its_parts": {"from_the_sites": 2.6, "from_the_lattice": -0.2}}, "relaxation_volume_at_the_reference_from_the_cell's_pressure_r2SCAN_ang3": -4.8, "clean_fault_r2SCAN": {"energy_mJ_per_m2": 19.3, "expansion_along_the_normal_ang": 0.02, "volume_for_each_site_ang3": 17.33}, "perfect_crystal_r2SCAN": {"space_group": "Fm-3m (225)", "unstrained_cell_to_which_the_indices_refer": {"a_ang": 4.106, "b_ang": 4.106, "c_ang": 4.106, "alpha": 90.0, "beta": 90.0, "gamma": 90.0}, "bulk_modulus_at_fixed_shape_and_sites_GPa": 103}, "structures_r2SCAN": {"about": "The atoms are those nearest the guest, in Å from it, with z along the fault's normal.", "cell_ang": [[8.711, -5.029, 0.0], [0.0, 10.058, 0.0], [0.0, 0.0, 26.105]], "at_a_height_of_-1.19_ang": ["Ir 0.000 0.000 0.000", "Ag 1.433 0.827 -2.338", "Ag 0.000 -1.655 -2.338", "Ag -1.433 0.827 -2.338", "Ag 1.433 2.485 0.007", "Ag 2.869 -0.002 0.007", "Ag -1.436 -2.484 0.007", "Ag 1.436 -2.484 0.007", "Ag -2.869 -0.002 0.007", "Ag -1.433 2.485 0.007", "Ag 1.430 0.825 2.354", "Ag 0.000 -1.651 2.354", "Ag -1.430 0.825 2.354", "Ag -2.914 -1.682 -2.369", "Ag 2.914 -1.682 -2.369", "Ag 0.000 3.364 -2.369", "Ag -2.914 -1.682 2.386", "Ag 2.914 -1.682 2.386", "Ag 0.000 3.365 2.386", "Ag 0.000 0.000 4.751", "Ag -1.452 -0.838 -4.727", "Ag 0.000 1.677 -4.727", "Ag 1.452 -0.838 -4.727", "Ag 2.896 3.350 -2.361", "Ag 4.350 0.833 -2.361", "Ag -1.453 -4.183 -2.361", "Ag 1.453 -4.183 -2.361", "Ag -4.350 0.833 -2.361", "Ag -2.896 3.350 -2.361", "Ag -4.352 -2.513 0.006"], "at_the_reference": ["Ir 0.000 0.000 0.000", "Ag 1.433 0.828 -2.338", "Ag -1.433 -0.828 2.338", "Ag 1.433 -0.828 2.338", "Ag 0.000 -1.655 -2.338", "Ag 0.000 1.655 2.338", "Ag -1.433 0.828 -2.338", "Ag 1.435 2.486 0.000", "Ag 2.870 0.000 0.000", "Ag -1.435 -2.486 0.000", "Ag 1.435 -2.486 0.000", "Ag -2.870 0.000 0.000", "Ag -1.435 2.486 0.000", "Ag 2.915 1.683 2.373", "Ag -2.915 -1.683 -2.373", "Ag 0.000 -3.366 2.373", "Ag 2.915 -1.683 -2.373", "Ag -2.915 1.683 2.373", "Ag 0.000 3.366 -2.373", "Ag 1.452 0.838 4.729", "Ag -1.452 -0.838 -4.729", "Ag 0.000 -1.677 4.729", "Ag 1.452 -0.838 -4.729", "Ag -1.452 0.838 4.729", "Ag 0.000 1.677 -4.729", "Ag -4.350 -0.832 2.363", "Ag 2.896 3.351 -2.363", "Ag -2.896 -3.351 2.363", "Ag 4.350 0.832 -2.363", "Ag -1.454 -4.183 -2.363"]}, "run_times": ["r²SCAN relaxation of the perfect crystal, in VASP (1 atoms): 360 s on 16 vCPUs (AMD EPYC).", "r²SCAN relaxation of a fault, with single points of it and of the perfect crystal, in VASP (11 atoms): 1,872 s on 32 vCPUs (AMD EPYC).", "a search of a guest's sites and forms on the learned potential PET-MAD (132 atoms): 39 s on 16 vCPUs (Intel Xeon).", "r²SCAN runs of the wide cell without a guest, in VASP, 2 runs (132 atoms): 5,240 to 11,358 s each on 32 vCPUs (AMD EPYC, Intel Xeon).", "r²SCAN relaxation and single point of a guest at one site, in VASP, 5 runs (132 atoms): 6,518 to 10,458 s each on 32 vCPUs (AMD EPYC, Intel Xeon).", "PBEsol search for the perfect crystal's volume, in VASP (1 atoms): 79 s on 16 vCPUs (AMD EPYC).", "PBEsol single points on r²SCAN's structures, in VASP, 4 runs (132 atoms): 6,831 to 8,076 s each on 32 vCPUs (AMD EPYC).", "RPBE search for the perfect crystal's volume, in VASP (1 atoms): 108 s on 16 vCPUs (AMD EPYC).", "RPBE single points on r²SCAN's structures, in VASP, 4 runs (132 atoms): 8,881 to 13,964 s each on 32 vCPUs (AMD EPYC)."]}